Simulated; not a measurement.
{"formula": "LaTiPt2Zn", "space_group": "I-4m2", "property": "Bader charges", "method": {"name": "r²SCAN, with Bader's analysis of the density", "program": "our DFT code", "known_error": "In our tests on over 100 crystals, our DFT code's and VASP's mean charges of an element differed by 0.01 e in the median, and by about 0.3 e at most, in perchlorates, where our DFT code's match a calculation with all the electrons."}, "notes": ["A Bader charge is not an oxidation state: in a salt it's usually smaller, and in an alloy it also counts how the atoms share the space.", "Our own script averages the atoms' charges, and gives any maximum of the density on a bond between two like atoms of a non-metal or metalloid to those atoms.", "Electrons between the atoms, as in an electride, count as an atom's unless the density has a maximum there.", "The values leave out spin–orbit coupling."], "caution": "The crystal's structure or ground state is in some doubt; see the notes after the results.", "structure": {"cell": {"a": 4.067, "c": 11.988}, "sites": [["La", "2a", 0, 0, 0], ["Ti", "2c", 0, 0.5, 0.25], ["Pt", "4e", 0, 0, 0.3853], ["Zn", "2d", 0, 0.5, 0.75]], "relaxed_in": "r²SCAN", "starting_structure": "a calculated one from the Alexandria database"}, "values": {"mean_charges_e": {"La": 1.6, "Ti": 1.44, "Pt": -1.59, "Zn": 0.14}, "mean_basin_volumes_Å3": {"La": 21.0, "Ti": 11.1, "Pt": 26.1, "Zn": 14.7}}, "ground_state": {"method": "r²SCAN", "program": "our DFT code", "energy_above_hull_meV_per_atom": 52, "magnetic_order": "ferromagnetic"}, "notes_on_the_results": {"notes": ["The remaining notes are on the crystal's structure and ground state.", "DFT often gives a metal weak moments that the real one lacks, so this one's may not be real."]}, "run_times": {"this_property": ["Our DFT code, r²SCAN single point with Bader charges (5 atoms, 864 k-points, spin-polarised): 76 s on 4 vCPUs (AMD EPYC)."]}}